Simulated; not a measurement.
{"formula": "BaCo4Sb2O12", "space_group": "I4/m", "property": "spin–orbit splittings at the band edges", "method": {"name": "r²SCAN with spin–orbit coupling", "program": "dft", "known_error": "In our tests on 11 semiconductors with no atom heavier than tellurium, r²SCAN's split-off energies were typically 5% under the measured ones (in Carrier and Wei, arXiv:cond-mat/0403409), while its gaps are usually too narrow, and its spin splittings have had only one test against measurement (Sakano et al., arXiv:1205.3005)."}, "notes": ["The bands, and so the gap, were made self-consistent with spin–orbit coupling, with no atom moved.", "The crystal has an inversion, which with time reversal keeps every level twofold, so no band's spins are split.", "Coordinates of k are in the reciprocal axes of the conventional cell.", "The remaining notes are on the crystal's structure and ground state.", "In a compound of low-spin Fe, Co or Ni without moments, the gap in r²SCAN+U can be too wide as well as too narrow."], "structure": {"cell": {"a": 9.834, "c": 8.823}, "sites": [["Ba", "4e", 0, 0, 0.2115], ["Co", "16i", 0.1522, 0.3292, 0.1662], ["Sb", "8h", 0.1601, 0.6463, 0], ["O", "8h", 0.1486, 0.1983, 0], ["O", "8h", 0.1594, 0.4492, 0], ["O", "16i", 0.0402, 0.6708, 0.1741], ["O", "16i", 0.1554, 0.2006, 0.332]], "relaxed_in": "r²SCAN+U (U = 2.3 eV on Co)", "starting_structure": "a guess, made by putting other elements into another crystal's structure, and relaxing or resizing it with learned potentials"}, "values": {"r²SCAN_gap_without_the_coupling_eV": 1.48, "r²SCAN_gap_with_the_coupling_eV": 1.47, "valence_top_at": "zone-boundary point k = (0.5, 0.5, 0)", "conduction_bottom_at": "near k = (0.33, 0.46, 0)", "valence_spin_splitting_meV": 0, "valence_spin_splitting_coefficient_α_eV_Å": 0, "conduction_spin_splitting_meV": 0, "conduction_spin_splitting_coefficient_α_eV_Å": 0}, "ground_state": {"method": "r²SCAN+U", "program": "dft", "energy_above_hull_meV_per_atom": 7, "magnetic_order": "none"}, "notes_on_the_results": {"notes": ["Without the coupling, neither edge is a threefold level that lies clear of the other bands, so no split-off energy is given."]}, "run_times": {"this_property": ["r²SCAN single point (38 atoms, 3×3×3 k-mesh): 17 s on 4 vCPUs (AMD EPYC).", "r²SCAN single point (38 atoms, 96 k-points): 14 s on 16 vCPUs (AMD EPYC).", "r²SCAN single point with band energies, 3 runs (38 atoms, 3×3×3 k-mesh): from 20 s (bands at 41 k-points) to 28 s (bands at 46 k-points) on 16 vCPUs (AMD EPYC), summing to 70 s.", "r²SCAN+SOC single point with band energies (38 atoms, 3×3×3 k-mesh, with a search for the band edges over many further k-points): 29 s on 16 vCPUs (AMD EPYC).", "Together these used 31 vCPU-minutes."]}}